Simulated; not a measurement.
{"formula": "K3ScBr6", "space_group": "P2_1/c", "property": "electric field gradients and quadrupole couplings", "method": {"name": "r²SCAN+rVV10", "program": "dft", "known_error": "In our tests on 74 crystals, 83 quadrupole couplings of various elements lay typically 10% from the measured ones, and within 25% four times in five, though small ones can be far off."}, "notes": ["The gradients are for atoms at rest. Vzz is the tensor's principal value of largest size. A coupling is the size of eQVzz/h, for the isotope's tabulated quadrupole moment Q (Stone, IAEA, INDC(NDS)-0833, 2021). A site's number counts its element's sites in the structure's order.", "The remaining notes are on the crystal's structure and ground state.", "The gap of a halide in r²SCAN+rVV10 is typically 25 to 35% too narrow, by our tests."], "structure": {"cell": {"a": 7.411, "b": 8.155, "c": 13.096, "beta": 123.66}, "sites": [["K", "2a", 0, 0, 0], ["K", "4e", 0.2146, 0.0919, 0.752], ["Sc", "2d", 0.5, 0, 0.5], ["Br", "4e", 0.148, 0.1647, 0.4444], ["Br", "4e", 0.2812, 0.718, 0.4348], ["Br", "4e", 0.399, 0.0407, 0.2735]], "relaxed_in": "r²SCAN+rVV10", "starting_structure": "a calculated one from the Open Quantum Materials Database"}, "values": {"sites": {"K1": {"Vzz_1e21_V_per_m2": 0.53, "asymmetry": 0.17, "isotope": "39K", "quadrupole_coupling_size_MHz": 0.77, "highest_NQR_line_MHz": 0.387}, "K2": {"Vzz_1e21_V_per_m2": -0.96, "asymmetry": 0.76, "isotope": "39K", "quadrupole_coupling_size_MHz": 1.4, "highest_NQR_line_MHz": 0.766}, "Sc": {"Vzz_1e21_V_per_m2": 0.5, "asymmetry": 0.22, "isotope": "45Sc", "quadrupole_coupling_size_MHz": 2.68, "highest_NQR_line_MHz": 0.572}, "Br1": {"Vzz_1e21_V_per_m2": 11.4, "asymmetry": 0.11, "Vzz_axis": "towards a neighbouring Sc", "isotope": "79Br", "quadrupole_coupling_size_MHz": 84.8, "highest_NQR_line_MHz": 42.5}, "Br2": {"Vzz_1e21_V_per_m2": 13.1, "asymmetry": 0.3, "Vzz_axis": "towards a neighbouring Sc", "isotope": "79Br", "quadrupole_coupling_size_MHz": 97.4, "highest_NQR_line_MHz": 49.5}, "Br3": {"Vzz_1e21_V_per_m2": 12.0, "asymmetry": 0.28, "Vzz_axis": "towards a neighbouring Sc", "isotope": "79Br", "quadrupole_coupling_size_MHz": 89.7, "highest_NQR_line_MHz": 45.4}}}, "ground_state": {"method": "r²SCAN+rVV10", "program": "dft", "energy_above_hull_meV_per_atom": 12, "magnetic_order": "none"}, "notes_on_the_results": {"notes": ["By Löwdin's projections, Br1's p orbital along the axis of Vzz holds 1.79 electrons, and the two across it 1.91 each on average; Br2's p orbital along the axis of Vzz holds 1.79 electrons, and the two across it 1.91 each on average; Br3's p orbital along the axis of Vzz holds 1.79 electrons, and the two across it 1.91 each on average. These counts move charge from anions to cations, so they compare only between sites with like neighbours, and to about 0.03 electron. In our tests an imbalance of under 0.2 electron followed the gradient poorly.", "The remaining notes are on the crystal's structure and ground state.", "The crystal lies 12 meV per atom above another structure of this formula, one built by analogy with a form of K₃ScCl₆, in space group P2_1/c too but with its atoms arranged differently."]}, "run_times": {"this_property": ["r²SCAN+rVV10 single point with electric field gradients (20 atoms, 60 k-points): 11 s on 16 vCPUs (AMD EPYC).", "r²SCAN+rVV10 single point (20 atoms, 60 k-points): 12 s on 16 vCPUs (AMD EPYC).", "Together these used 6.1 vCPU-minutes."]}}